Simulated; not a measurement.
{"formula": "Ca5B3N6", "space_group": "Im-3m", "property": "Bader charges", "method": {"name": "r²SCAN, with Bader's analysis of the density", "program": "our DFT code", "known_error": "In our tests on over 100 crystals, our DFT code's and VASP's mean charges of an element differed by 0.01 e in the median, and by about 0.3 e at most, in perchlorates, where our DFT code's match a calculation with all the electrons."}, "notes": ["A Bader charge is not an oxidation state: in a salt it's usually smaller, and in an alloy it also counts how the atoms share the space.", "Our own script averages the atoms' charges, and gives any maximum of the density on a bond between two like atoms of a non-metal or metalloid to those atoms.", "Electrons between the atoms, as in an electride, count as an atom's unless the density has a maximum there."], "structure": {"cell": {"a": 7.343}, "sites": [["Ca", "2a", 0, 0, 0], ["Ca", "8c", 0.25, 0.25, 0.25], ["B", "6b", 0, 0.5, 0.5], ["N", "12e", 0.3174, 0, 0]], "relaxed_in": "r²SCAN", "starting_structure": "a calculated one from the Materials Project"}, "values": {"mean_charges_e": {"Ca": 1.49, "B": 2.1, "N": -2.29}, "mean_basin_volumes_Å3": {"Ca": 12.9, "B": 3.7, "N": 20.4}}, "ground_state": {"method": "r²SCAN", "program": "our DFT code", "energy_above_hull_meV_per_atom": 41, "magnetic_order": "none"}, "run_times": {"this_property": ["Our DFT code, r²SCAN single point with Bader charges (14 atoms, 8×8×8 k-mesh): 12 s on 4 vCPUs (AMD EPYC)."]}}